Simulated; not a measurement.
{"formula": "CuGaO2", "space_group": "R-3m", "property": "the optical frequencies, with the atoms that move in each", "method": {"name": "lattice dynamics at Γ, starting from the crystal as relaxed in r²SCAN+rVV10", "program": "our DFT code", "run_in": "r²SCAN+rVV10", "as_run": ["Our DFT code calculated the vibrations at Γ from displacements in r²SCAN+rVV10, for the relaxed crystal."], "in_general": "The harmonic frequencies at the zone centre of the primitive cell are calculated in the ground state's own method and magnetic order, for a metal or an insulator. They leave out the longitudinal shift, anharmonicity and the rest of the zone, so they can't show that a crystal is stable. Against 15 or more crystals' measurements, r²SCAN's and HSE06's highest frequency was typically 2 or 3% off, more if soft. Our DFT code gives the force constants, or VASP the forces on displaced atoms, from which our own scripts take them. The scripts impose the crystal's symmetry and the acoustic sum rule, and find the modes."}, "notes": ["Our DFT code calculated the vibrations at Γ from displacements in r²SCAN+rVV10, for the relaxed crystal."], "values": {"lowest_optical_vibration_at_Γ_in_cm⁻¹": 133, "highest_vibration_at_Γ_without_the_longitudinal_shift_in_cm⁻¹": 733}, "structure": {"cell": {"a": 2.954, "c": 17.128}, "sites": [["Cu", "3a", 0, 0, 0], ["Ga", "3b", 0, 0, 0.5], ["O", "6c", 0, 0, 0.1078]], "relaxed_in": "r²SCAN+rVV10", "starting_structure": "a calculated one from the Materials Project"}, "notes_on_the_results": {"notes": ["Optical vibrations at Γ in cm⁻¹, each with the element that has the largest share of its kinetic energy: 133 (×2, 60% Cu), 352 (52% Ga), 375 (×2, 100% O), 394 (×2, 75% O), 631 (80% O), 733 (100% O). In a polar crystal these are the transverse frequencies.", "Each element's frequency in cm⁻¹, if one of its atoms moved in every primitive cell, all in step, with the other atoms held, as a root mean square over sites and directions: Cu 217, Ga 240 and O 478. That leaves out the forces between an atom and its own copies, the nearest 3.0 Å away, so an atom that moved alone could be far faster. The root mean square of all the frequencies at Γ, with the three acoustic ones as zero, is 375 cm⁻¹."]}, "run_times": {"this_calculation": ["Our DFT code, r²SCAN+rVV10 finite-difference Γ-point phonons with their ground state (4 atoms, 432 k-points): 38 s on 16 vCPUs (AMD EPYC)."]}}